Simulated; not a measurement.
{"formula": "HfZrSbP", "space_group": "P6_3mc", "property": "electric field gradients and quadrupole couplings", "method": {"name": "r²SCAN", "program": "dft", "known_error": "In our tests on 74 crystals, 83 quadrupole couplings of various elements lay typically 10% from the measured ones, and within 25% four times in five, though small ones can be far off."}, "notes": ["The gradients are for atoms at rest. Vzz is the tensor's principal value of largest size. A coupling is the size of eQVzz/h, for the isotope's tabulated quadrupole moment Q (Stone, IAEA, INDC(NDS)-0833, 2021).", "Spin–orbit coupling is left out, which can move the gradients at and beside Hf and Sb. In our tests it moved some heavy elements' by next to nothing, and Bi's in Bi₂Se₃ by over half."], "caution": "Some of these results are doubtful; see the notes after them.", "values": {"sites": {"Hf": {"Vzz_1e21_V_per_m2": -5.32, "asymmetry": 0.0, "isotope": "177Hf", "quadrupole_coupling_size_MHz": 433, "highest_NQR_line_MHz": 92.9}, "Zr": {"Vzz_1e21_V_per_m2": -1.74, "asymmetry": 0.0, "isotope": "91Zr", "quadrupole_coupling_size_MHz": 7.43, "highest_NQR_line_MHz": 2.23}, "Sb": {"Vzz_1e21_V_per_m2": -4.14, "asymmetry": 0.0, "Vzz_axis": "along c", "isotope": "121Sb", "quadrupole_coupling_size_MHz": 54.4, "highest_NQR_line_MHz": 16.3}, "P": {"Vzz_1e21_V_per_m2": 0.38, "asymmetry": 0.0}}}, "structure": {"cell": {"a": 3.824, "c": 13.214}, "sites": [["Hf", "2b", "1/3", "2/3", 0], ["Zr", "2b", "1/3", "2/3", 0.2946], ["Sb", "2b", "1/3", "2/3", 0.6458], ["P", "2a", 0, 0, 0.3996]], "relaxed_in": "r²SCAN", "starting_structure": "a calculated one from the Open Quantum Materials Database"}, "ground_state": {"method": "r²SCAN", "program": "dft", "energy_above_hull_meV_per_atom": 0, "magnetic_order": "none"}, "notes_on_the_results": {"notes": ["By Löwdin's projections, Sb's p orbital along the axis of Vzz holds 1.28 electrons, and the two across it 1.22 each on average. These counts move charge from anions to cations, so they compare only between sites with like neighbours, and to about 0.03 electron. In our tests an imbalance of under 0.2 electron followed the gradient poorly.", "At Hf, Zr and P, a coarser mesh of k-points may change the gradient by up to a quarter, or by 0.04 × 10²¹ V/m² where it is small."]}, "run_times": {"this_property": ["r²SCAN single point with electric field gradients (8 atoms, 3,087 k-points): 22 s on 16 vCPUs (AMD EPYC).", "r²SCAN single point with electric field gradients (8 atoms, 1,445 k-points): 39 s on 4 vCPUs (AMD EPYC).", "r²SCAN single point (8 atoms, 676 k-points): 35 s on 4 vCPUs (AMD EPYC).", "Together these used 11 vCPU-minutes."]}}